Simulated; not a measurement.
{"material": "amorphous SiO₂/largely crystalline HfO₂ with an oxide layer of 75% Mg and 25% Pr", "family": "dipole layers between amorphous silica and largely crystalline hafnia", "design": {"dopant": "Mg", "codopant": "Pr", "share": 25}, "added_cations_1e14_per_cm2": {"Mg": 5.44, "Pr": 1.81}, "method": "Learned potentials made this structure. NEP89 quenched the two films, and PET-MAD relaxed them, and then, with every mass set to 25 u, melted the middle of the stack at 5000 K, held it at 3200 K for 4.5 ps, cooled it to 1400 K in 9 ps and then to 100 K, and relaxed it. r²SCAN in our DFT code at 500 eV (PAW, Γ point, dipole correction) then relaxed it for up to 12 steps, towards 0.12 eV/Å. Atoms tagged 0 stayed where the potentials put them, and those tagged 2 moved as one body. The undoped stacks' and crystalline oxides' values were calculated beforehand in our DFT code, with the same PAW files. A threshold shift is the vacuum step of a blank, which is the same stack with a layer of HfO₂, less this stack's. The learned potential is poor for open 4f shells, so it melted La in place of Pr, and only the DFT relaxation tells the two apart. There Pr is trivalent, with its 4f electrons held in the core, so their levels are left out of the gap.", "check_against_measurements": "This method missed its check: for six elements, differences between mean shifts were 0.32 V off, where 0.25 was allowed and predicting no change gives 0.44. That supports a large change's direction, and not its size. The other quantities are unchecked. No measured shift was compared for Pr.", "limits": "There is no silicon channel, gate metal or fixed charge, and the layer was put at the interface by hand. The potentials have no explicit long-range electrostatics. PET-MAD's energies favour large dipoles more than r²SCAN's do, so it probably exaggerates differences between layers. The slab's free faces can set its gap. The melt's height is fixed by an assumed volume for each oxide, which the added thickness mostly repeats.", "note": "This is one small glass. Its step scatters from glass to glass by 0.6 to 1.2 V, depending on the layer, so only the mean of many is a prediction. A state's shares are as our DFT code divides it among the atoms, and another division would give other shares.", "caution": "Some of these results are doubtful; see the notes after them.", "zero_of_the_shifts": "The blank only adds HfO₂ to HfO₂, which should shift nothing, yet its vacuum step lies 0.26 ± 0.05 V from that of the stack with no layer, for an unknown cause. So the zero of these shifts is unsure by about that much, and those from the blank were mostly more negative than the measured ones.", "threshold_shift_of_all_cells_V": {"mean": -0.412, "standard_error": 0.072, "cells": 128, "mean_from_the_stack_with_no_layer": -0.147}, "r2SCAN": {"vacuum_step_hafnia_less_silica_eV": -1.109, "slab_gap_eV": 4.084, "highest_filled_state_shares": {"O": 0.94, "Si": 0.03, "Hf": 0.0, "Mg": 0.0, "Pr": 0.03}, "lowest_empty_state_shares": {"O": 0.46, "Si": 0.0, "Hf": 0.49, "Mg": 0.01, "Pr": 0.04}, "threshold_shift_V": -0.45, "largest_force_left_eV_per_angstrom": 0.119, "dopants": {"Mg": {"effective_coordination_number": 4.24, "oxygen_bond_angstrom": 1.997, "share_of_its_oxygens_on_Si": 0.54, "share_of_its_oxygens_on_Hf": 0.5}, "Pr": {"effective_coordination_number": 4.83, "oxygen_bond_angstrom": 2.411, "share_of_its_oxygens_on_Si": 0.7, "share_of_its_oxygens_on_Hf": 0.3}}, "Si_O_Si_bridges": 41, "oxygens_on_one_Si": 14, "O_O_bonds": 0}, "structure_from_the_learned_potentials": {"cell_angstrom": [10.5, 10.5, 28.0], "elements": "O O Si O O O O Si Si O O Si O O O Si O O Si Si Si O O Si O O O Si O O Si Si O O O O O Si Si O O O Si Si O O Si O O Si O O O O O O O O O Si O Si Si O O O O Si Si O O Si O Hf O Hf O Hf Hf O O Hf Hf O O O O Hf O O O O O O O Hf O Hf O Hf O Hf O O Hf O O Hf O O O Hf O Hf O O O O O Hf O O O Hf O O O O Hf Hf O Hf Hf Hf O O O Hf O O O O O Hf Mg Mg O O O Mg Mg O O Mg Pr O Mg Pr O O O", "tags": "01110100010100111001001000001100110001001010111011101010000110101111011111221112112122221122211211111212211122222222111112111212122112122221122211111111111111111", "positions_angstrom": [[2.293, 9.936, 7.003], [9.94, 10.471, 11.994], [5.601, 8.043, 11.676], [3.02, 5.55, 10.782], [10.026, 10.475, 7.208], [2.828, 5.394, 15.568], [7.614, 9.796, 5.899], [3.198, 8.731, 6.408], [0.568, 2.601, 8.476], [3.857, 1.086, 12.611], [9.346, 1.275, 5.111], [3.689, 0.071, 11.292], [1.461, 1.271, 8.484], [9.196, 4.045, 5.243], [7.44, 4.93, 12.964], [6.74, 6.132, 9.562], [4.451, 9.192, 11.653], [6.15, 9.936, 8.055], [1.002, 10.329, 7.902], [7.088, 3.875, 11.789], [3.392, 6.002, 7.285], [3.493, 7.612, 7.561], [9.952, 4.686, 11.224], [0.441, 7.893, 5.608], [5.853, 1.203, 6.093], [0.282, 7.858, 7.25], [1.754, 5.787, 7.351], [6.083, 5.442, 6.55], [8.35, 6.504, 9.698], [7.123, 0.265, 10.37], [0.398, 6.431, 8.06], [9.341, 2.633, 6.032], [6.68, 4.723, 10.418], [3.672, 3.08, 10.463], [2.081, 8.043, 5.336], [0.166, 2.857, 6.934], [4.703, 9.292, 5.927], [3.032, 4.25, 9.657], [6.062, 10.117, 6.438], [10.09, 9.16, 5.027], [4.205, 4.667, 13.13], [6.029, 2.026, 8.554], [3.49, 5.863, 12.322], [9.2, 10.286, 5.803], [0.544, 9.501, 9.226], [1.498, 3.811, 9.136], [0.87, 0.68, 12.174], [9.614, 5.577, 7.464], [8.411, 2.8, 11.646], [3.028, 1.009, 14.118], [9.797, 2.559, 9.492], [6.267, 6.156, 7.993], [4.791, 6.897, 12.528], [4.55, 5.86, 6.083], [4.466, 0.501, 9.946], [10.116, 6.56, 5.096], [7.469, 5.895, 5.777], [5.995, 3.833, 6.554], [8.076, 2.392, 7.012], [5.955, 0.557, 9.277], [2.066, 0.045, 11.229], [9.087, 5.544, 5.888], [9.898, 3.049, 11.029], [3.85, 4.76, 8.254], [0.581, 2.289, 11.822], [2.314, 6.556, 13.211], [5.898, 7.356, 10.214], [1.826, 6.334, 14.775], [6.465, 2.39, 7.036], [6.098, 2.696, 12.185], [0.394, 6.582, 9.636], [9.681, 6.176, 10.627], [6.494, 7.003, 18.983], [5.817, 0.19, 15.345], [4.703, 0.544, 20.964], [8.195, 1.806, 22.542], [9.802, 1.681, 18.144], [1.187, 5.476, 18.75], [9.966, 3.421, 17.103], [6.441, 2.957, 22.971], [3.066, 4.916, 19.266], [6.445, 8.522, 17.604], [9.941, 4.391, 21.44], [5.215, 4.967, 16.906], [4.702, 5.794, 20.958], [9.948, 0.515, 22.917], [1.191, 0.549, 20.959], [4.697, 7.053, 22.54], [9.947, 2.181, 15.574], [9.829, 9.847, 19.381], [9.95, 8.206, 22.97], [8.198, 8.522, 21.156], [4.7, 8.52, 21.151], [6.522, 9.773, 19.305], [8.286, 7.436, 17.426], [4.696, 1.806, 22.543], [6.612, 1.804, 18.847], [4.805, 5.884, 18.732], [7.12, 0.167, 13.872], [6.145, 3.208, 17.457], [8.029, 4.195, 17.273], [1.192, 1.806, 22.541], [4.406, 7.632, 17.656], [1.192, 3.273, 21.15], [1.194, 7.057, 22.536], [1.371, 3.788, 17.505], [4.224, 2.414, 17.883], [8.166, 5.735, 18.674], [6.451, 0.515, 22.914], [4.695, 3.268, 21.148], [2.944, 5.764, 22.902], [9.948, 9.643, 21.443], [8.19, 5.799, 20.959], [2.943, 4.387, 21.437], [8.192, 3.272, 21.152], [1.186, 5.797, 20.956], [6.214, 2.074, 15.872], [1.093, 10.173, 17.059], [3.886, 10.363, 14.858], [9.893, 0.284, 16.177], [2.966, 10.054, 19.068], [2.945, 8.204, 22.968], [5.092, 10.148, 17.244], [4.746, 0.754, 18.838], [6.401, 4.553, 19.262], [6.446, 5.764, 22.916], [8.216, 6.785, 14.719], [6.445, 8.205, 22.973], [9.736, 7.244, 15.928], [6.45, 9.639, 21.445], [8.203, 0.548, 20.961], [2.591, 8.661, 17.343], [8.255, 0.526, 18.909], [6.444, 4.39, 21.442], [10.153, 5.751, 17.295], [9.942, 2.958, 22.97], [2.945, 0.514, 22.91], [8.196, 7.054, 22.544], [2.944, 2.955, 22.968], [6.981, 8.329, 12.387], [1.687, 7.386, 18.424], [1.197, 8.523, 21.146], [9.941, 5.765, 22.912], [2.948, 9.639, 21.443], [1.0, 0.329, 18.966], [9.2, 5.852, 13.305], [0.224, 5.914, 14.596], [9.874, 4.594, 19.363], [8.028, 10.311, 17.024], [7.301, 1.099, 12.191], [4.218, 2.976, 12.266], [9.604, 7.167, 11.857], [1.607, 7.724, 15.692], [3.031, 3.591, 16.359], [9.157, 9.226, 10.295], [9.559, 9.133, 15.121], [7.796, 8.793, 14.101], [5.872, 5.957, 14.586], [6.296, 8.545, 15.537], [1.485, 0.595, 13.699], [3.129, 2.426, 14.795]]}, "structure_after_r2SCAN": {"cell_angstrom": [10.5, 10.5, 28.0], "elements": "O O Si O O O O Si Si O O Si O O O Si O O Si Si Si O O Si O O O Si O O Si Si O O O O O Si Si O O O Si Si O O Si O O Si O O O O O O O O O Si O Si Si O O O O Si Si O O Si O Hf O Hf O Hf Hf O O Hf Hf O O O O Hf O O O O O O O Hf O Hf O Hf O Hf O O Hf O O Hf O O O Hf O Hf O O O O O Hf O O O Hf O O O O Hf Hf O Hf Hf Hf O O O Hf O O O O O Hf Mg Mg O O O Mg Mg O O Mg Pr O Mg Pr O O O", "tags": "01110100010100111001001000001100110001001010111011101010000110101111011111221112112122221122211211111212211122222222111112111212122112122221122211111111111111111", "positions_angstrom": [[2.293, 9.936, 7.003], [9.771, 10.596, 11.835], [5.398, 7.996, 11.547], [2.982, 5.541, 10.701], [10.026, 10.475, 7.208], [2.537, 5.326, 15.522], [7.614, 9.796, 5.899], [3.198, 8.731, 6.408], [0.568, 2.601, 8.476], [3.791, 0.941, 12.557], [9.346, 1.275, 5.111], [3.567, 0.04, 11.17], [1.461, 1.271, 8.484], [9.196, 4.045, 5.243], [7.281, 4.871, 12.865], [6.668, 6.086, 9.554], [4.192, 9.078, 11.448], [6.15, 9.936, 8.055], [1.002, 10.329, 7.902], [6.964, 3.803, 11.702], [3.392, 6.002, 7.285], [3.493, 7.612, 7.561], [9.837, 4.732, 11.21], [0.441, 7.893, 5.608], [5.853, 1.203, 6.093], [0.282, 7.858, 7.25], [1.754, 5.787, 7.351], [6.083, 5.442, 6.55], [8.254, 6.547, 9.702], [7.12, 0.244, 10.313], [0.398, 6.431, 8.06], [9.341, 2.633, 6.032], [6.629, 4.642, 10.318], [3.621, 3.05, 10.468], [2.081, 8.043, 5.336], [0.166, 2.857, 6.934], [4.703, 9.292, 5.927], [3.018, 4.224, 9.637], [6.062, 10.117, 6.438], [10.09, 9.16, 5.027], [4.138, 4.629, 13.067], [6.029, 2.026, 8.554], [3.4, 5.802, 12.255], [9.2, 10.286, 5.803], [0.535, 9.48, 9.201], [1.483, 3.817, 9.111], [0.735, 0.73, 12.033], [9.614, 5.577, 7.464], [8.337, 2.807, 11.573], [2.843, 0.89, 13.994], [9.76, 2.605, 9.446], [6.267, 6.156, 7.993], [4.639, 6.902, 12.505], [4.55, 5.86, 6.083], [4.441, 0.501, 9.897], [10.116, 6.56, 5.096], [7.469, 5.895, 5.777], [5.995, 3.833, 6.554], [8.076, 2.392, 7.012], [5.935, 0.562, 9.26], [1.95, 0.145, 11.093], [9.087, 5.544, 5.888], [9.819, 3.095, 10.982], [3.85, 4.76, 8.254], [0.514, 2.36, 11.775], [2.152, 6.421, 13.076], [5.68, 7.207, 10.151], [1.609, 6.222, 14.608], [6.465, 2.39, 7.036], [6.006, 2.595, 12.081], [0.347, 6.587, 9.632], [9.608, 6.224, 10.595], [6.312, 6.947, 18.645], [5.641, 0.132, 15.068], [4.523, 0.5, 20.602], [8.015, 1.761, 22.181], [9.578, 1.638, 17.736], [1.014, 5.42, 18.4], [9.772, 3.402, 16.728], [6.261, 2.912, 22.61], [2.896, 4.853, 18.906], [6.298, 8.477, 17.308], [9.761, 4.347, 21.079], [5.064, 4.939, 16.572], [4.522, 5.749, 20.597], [9.768, 0.471, 22.555], [1.012, 0.505, 20.598], [4.517, 7.009, 22.178], [9.747, 2.171, 15.195], [9.656, 9.813, 19.018], [9.771, 8.162, 22.608], [8.018, 8.477, 20.795], [4.52, 8.476, 20.79], [6.362, 9.731, 18.982], [8.15, 7.428, 17.158], [4.516, 1.761, 22.181], [6.441, 1.771, 18.496], [4.613, 5.856, 18.38], [7.051, 0.103, 13.71], [5.981, 3.166, 17.12], [7.835, 4.174, 16.904], [1.013, 1.762, 22.18], [4.229, 7.611, 17.323], [1.012, 3.229, 20.788], [1.014, 7.012, 22.175], [1.151, 3.664, 17.243], [4.046, 2.397, 17.564], [8.0, 5.689, 18.348], [6.272, 0.471, 22.553], [4.515, 3.223, 20.786], [2.765, 5.72, 22.54], [9.768, 9.599, 21.082], [8.011, 5.755, 20.598], [2.764, 4.342, 21.076], [8.013, 3.228, 20.79], [1.007, 5.752, 20.595], [6.016, 2.027, 15.534], [0.893, 10.145, 16.707], [3.61, 10.224, 14.793], [9.7, 0.276, 15.821], [2.787, 10.024, 18.698], [2.765, 8.159, 22.606], [4.999, 10.133, 16.952], [4.574, 0.736, 18.506], [6.217, 4.508, 18.912], [6.266, 5.72, 22.554], [8.079, 6.775, 14.491], [6.265, 8.161, 22.612], [9.599, 7.245, 15.673], [6.271, 9.595, 21.084], [8.023, 0.504, 20.6], [2.414, 8.635, 17.001], [8.076, 0.486, 18.555], [6.264, 4.346, 21.081], [9.96, 5.708, 17.007], [9.763, 2.913, 22.608], [2.765, 0.47, 22.548], [8.017, 7.009, 22.182], [2.764, 2.911, 22.606], [6.804, 8.365, 12.157], [1.523, 7.344, 18.084], [1.018, 8.479, 20.784], [9.762, 5.721, 22.55], [2.768, 9.595, 21.081], [0.816, 0.304, 18.601], [9.043, 5.766, 13.14], [0.029, 5.77, 14.415], [9.682, 4.525, 19.018], [7.818, 10.255, 16.679], [7.351, 1.082, 12.102], [4.12, 2.883, 12.3], [9.507, 7.23, 11.809], [1.366, 7.668, 15.406], [2.843, 3.487, 16.16], [9.065, 9.215, 10.216], [9.421, 9.097, 14.822], [7.666, 8.727, 13.862], [5.783, 5.971, 14.449], [6.102, 8.458, 15.241], [1.301, 0.522, 13.561], [2.987, 2.356, 14.564]]}, "notes_on_the_results": {"known_limit": "Where our DFT code holds a lanthanide's 4f shell in the core, it uses pslibrary's PAW files with an added f projector. That projector was set by agreement with VASP, so a repeat in VASP isn't wholly independent. "}, "run_times": ["melt and quench of 2 cells with the learned potential PET-MAD, 64 runs (161 atoms): 2,188 to 4,863 s each on 4 vCPUs (AMD EPYC, Intel Xeon).", "r²SCAN relaxation in our DFT code, 128 runs (161 atoms): 121 to 919 s each on 16 vCPUs (AMD EPYC, Intel Xeon).", "HSE06 single point in our DFT code, 4 runs (161 atoms): 596 to 662 s each on 16 vCPUs (AMD EPYC)."]}